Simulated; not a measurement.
{"property": "XPS core-level shifts at a defect", "host": "silicon", "formula": "Si", "space_group": "Fd-3m", "defect": "N on a site of Si next to Sn on a site of Si", "symbol": "N_Si–Sn_Si(+1)", "charge": 1, "series": ["Core-level shifts of N in silicon", "Core-level shifts of Sn in silicon", "Core-level shifts of the host's atoms around a guest on a site of Si next to Sn on a site of Si in silicon"], "method": "Every value is calculated by DFT, and not measured, in the plane-wave PAW program VASP 6.6.1. The cell has 216 sites, on a lattice from r²SCAN in our DFT code, with one mean-value k-point, a cutoff of 410 eV and the PAW files N, Si_GW and Sn_d. The start is the lowest state of this charge in an earlier search of many sites, shapes and spins, in r²SCAN and HSE06. Its relaxation is in the meta-GGA r²SCAN, as a closed shell. That state's bonds, charges and core levels are used to choose at most three atoms, within 5.5 Å of the defect. On that structure, r²SCAN, the screened hybrid HSE06 and the GGA PBEsol give each one's binding energy as the difference of two total energies (ΔSCF), without and with a whole core hole. Its electron leaves the cell, the valence electrons relax, and the atoms and the other core electrons are held. The hole has no spin, and there is no spin–orbit coupling. Such an energy holds a constant of the PAW file, so only its shift is given, from a reference in the same supercell. Our own code aligns each cell with the perfect one by its far atoms' core levels, and takes out the potential of a charged defect's images, as Kumagai and Oba's point charges (Phys. Rev. B 89, 195205) in the crystal's calculated static permittivity. The warm-ups start from neutral atoms' density, which in a charged cell draws a harmless warning from VASP's mixer (BRMIX).", "definitions": "A positive shift is to a higher binding energy. It's that between two peaks of one sample, with one Fermi level, in the limit of few defects. A defect that moves the Fermi level also moves all the peaks together, which isn't counted. A charged defect's own potential is counted, with no screening by free carriers or by a nearby defect of the other sign. The initial-state part is from the Kohn–Sham core level in the ground state, and the screening part is the rest, which is negative where the electrons screen the hole better than at the reference. The final state is the one that an SCF with a closed shell reached, and there are no satellites, widths or intensities. Few atoms lie beside a dilute defect, so a shift doesn't show that its peak could be seen. A small v is a vacancy.", "lab_check": "This method missed its lab check, whose mark was a mean miss of 25%. On 36 shifts of a host's atom with one or two known bonds changed, r²SCAN's mean miss was 0.63 eV, or 56% of the measured shifts' mean size (59% in HSE06 and 52% in PBEsol). Of the 34 that were measured at 0.3 eV or more, it gave 33 the right sign and 1 almost no shift, but it gave the smaller shift of Si–H in silicon the wrong sign. All are lines of O, C, Si, Ge or As, so no metal's line was checked, and none was measured at a lone defect in a bulk crystal. They are of the same bond at a surface, at an interface or in a film, where its strain, screening and charge differ. Our shift was too large in 13 of the 14 where our defect was charged (mostly O–H), and too small in 15 of the 22 where it was neutral. On 6 shifts between two forms of a guest, mostly in heavily doped or implanted samples, r²SCAN's mean miss was 2.55 eV (89%), with every sign right. Most of that miss is from two shifts in SiO₂ between forms of opposite charge, which it made about 2.5 times too large.", "known_error": "In our tests in r²SCAN, a cell about twice as large moved 35 shifts at 16 charged defects by a mean 0.02 eV (1.5% of their mean size) and at most 0.08, and 12 shifts at 6 neutral ones by a mean 0.04 eV (6%) and at most 0.15, at a deep defect in silicon. A cutoff of 600 eV with harder PAW files for the light elements moved 20 shifts by a mean 0.01 eV (0.7%). Like atoms' core levels in the perfect cells differ by up to 0.04 eV, and mostly by under 0.01, so a shift of under 0.1 eV means little. Searching 61 defects again, with three times the random moves, found a lower state at 7 of their 183 stable charges (4%).", "notes": ["With one k-point, atoms that should be alike beside a deep defect in silicon can differ in their places and shifts, and the most shifted of them is the one given. ", "In our tests on a few gas molecules, the frozen core of this PAW file for Si made Si 2p shifts about 10% larger than all-electron ΔSCF's in PySCF with bonds to F or Cl, and about 20% with bonds to O."], "lines": [{"line": "N 1s", "atom": "N1", "which": "the defect's own N", "neighbours_in_r²SCAN": "3 Si at 1.96 Å and 1 Sn at 2.41 Å", "against": "the line of N_Si(-1) in the same crystal", "note": "With the hole the lowest empty level lies only 0.14 eV in r²SCAN above the highest filled one, at this k-point, and the far atoms feel only part of the charge that they do of a hole in the perfect crystal (65% in r²SCAN). So some charge may have fallen towards that hole, or another final state may lie close by, and this shift is less sure.", "shift_eV": {"r²SCAN": 1.72, "HSE06": 1.82}, "no_value": {"PBEsol": "With the core hole, the far atoms feel about half of the usual charge or less, by a rough test of ours. So unless a filled defect level is only polarised, the valence band may have given the defect much of an electron, leaving a hole spread over the cell, whose energy this cell can't give."}, "agreement_between_methods": "The two methods agree on the sign. They span 0.10 eV, or 6% of their mean size.", "parts_in_r²SCAN_eV": {"initial_state": 2.08, "screening": -0.36}, "alignment_and_images_included_in_r²SCAN_eV": 0.45, "reference_sites_in_r²SCAN": [{"neighbours": "3 Si at 1.83 Å"}]}, {"line": "Sn 3d", "atom": "Sn2", "which": "the defect's own Sn", "neighbours_in_r²SCAN": "1 N at 2.41 Å and 3 Si at 2.57 Å", "against": "the line of Sn_Si(0) in the same crystal", "note": "With the hole the lowest empty level lies only 0.07 eV in r²SCAN and 0.03 eV in PBEsol above the highest filled one, at this k-point, and the far atoms feel only part of the charge that they do of a hole in the perfect crystal (60% in PBEsol). So some charge may have fallen towards that hole, or another final state may lie close by, and this shift is less sure.", "shift_eV": {"r²SCAN": 1.1, "HSE06": 1.21, "PBEsol": 0.96}, "agreement_between_methods": "The three methods agree on the sign. They span 0.25 eV, or 23% of their mean size.", "parts_in_r²SCAN_eV": {"initial_state": 1.07, "screening": 0.03}, "alignment_and_images_included_in_r²SCAN_eV": 0.18, "reference_sites_in_r²SCAN": [{"neighbours": "4 Si at 2.53 Å"}]}, {"line": "Si 2p", "atom": "Si3", "which": "the Si whose bonds the defect changes most, or one of several such, which is on or near a site of its own, 2.0 Å from the nearest part of the defect", "neighbours_in_r²SCAN": "1 N at 1.96 Å and 3 Si at 2.39 to 2.42 Å", "against": "the line of Si in the perfect crystal", "note": "With the hole the lowest empty level lies only 0.14 eV in PBEsol above the highest filled one, at this k-point. So some charge may have fallen towards that hole, or another final state may lie close by, and this shift is less sure.", "shift_eV": {"r²SCAN": 1.4, "HSE06": 1.46, "PBEsol": 1.28}, "agreement_between_methods": "The three methods agree on the sign. They span 0.18 eV, or 13% of their mean size.", "parts_in_r²SCAN_eV": {"initial_state": 1.39, "screening": 0.01}, "alignment_and_images_included_in_r²SCAN_eV": 0.21, "reference_sites_in_r²SCAN": [{"neighbours": "4 Si at 2.36 Å"}]}], "structure_in_r²SCAN": {"shape": "One N lies on a 4-fold site of Si, with 3 Si at 1.96 Å and 1 Sn at 2.41 Å. One Sn lies on a 4-fold site of Si, with 1 N at 2.41 Å and 3 Si at 2.57 Å. Those two atoms are 2.41 Å apart.", "largest_force_eV_per_Å": 0.02, "triplet_above_the_closed_shell_at_this_structure_and_k_point_eV": 0.72, "nearest_and_most_shifted_atoms": {"columns": "atom, x, y and z (Å from the defect's middle), and initial-state shift (eV; N 1s, Si 2p and Sn 3d) from its own site in the perfect crystal, or for one of the defect's own atoms from its reference", "rows": ["N1 -0.695 0.693 0.695 +2.08", "Sn2 0.695 -0.693 -0.695 +1.07", "Si3 0.555 1.759 1.760 +1.39", "Si4 -1.760 1.759 -0.555 +1.39", "Si5 -1.761 -0.558 1.761 +1.37", "Si6 2.224 -2.227 0.690 +0.31", "Si7 -0.690 -2.227 -2.224 +0.31", "Si8 2.228 0.693 -2.228 +0.32", "Si9 -3.239 0.593 3.239 +0.29", "Si10 -3.239 3.237 0.595 +0.29", "Si11 -0.594 3.237 3.239 +0.29", "Si12 -3.202 -2.069 0.540 +0.40", "Si13 -0.539 -2.069 3.202 +0.40", "Si14 -3.201 0.537 -2.068 +0.40", "Si15 2.068 0.537 3.202 +0.40", "Si16 2.069 3.202 0.540 +0.40", "Si17 -0.540 3.202 -2.069 +0.40"]}, "references": {"N_Si(-1)": "One N lies 0.76 Å from a 4-fold site of Si, with 3 Si at 1.83 Å.", "Sn_Si(0)": "One Sn lies on a 4-fold site of Si, with 4 Si at 2.53 Å."}, "primitive_cell_Å": ["0.0000 2.7221 -2.7221", "-2.7221 -2.7221 0.0000", "0.0000 2.7221 2.7221"], "supercell_matrix": [[-3, -6, -3], [-3, 0, 3], [-3, 0, -3]], "nearest_image_Å": 16.3}, "run_times": ["r²SCAN relaxation in VASP, with core levels and a triplet's single point, 3 runs (216 atoms): 789 to 1,553 s each on 16 vCPUs (AMD EPYC).", "r²SCAN relaxation of the perfect cell in VASP, with core levels and Bader charges (216 atoms): 645 s on 16 vCPUs (AMD EPYC).", "r²SCAN single point in VASP, and its Bader charges in critic2 (216 atoms): 600 s on 16 vCPUs (AMD EPYC).", "r²SCAN single points without a core hole and with each, in VASP, from a semilocal warm-up, 4 runs (216 atoms): 972 to 4,727 s each on 16 vCPUs (AMD EPYC).", "HSE06 single point without a core hole, in VASP, from a semilocal warm-up, 4 runs (216 atoms): 1,399 to 2,417 s each on 16 vCPUs (AMD EPYC, Intel Xeon).", "HSE06 single point with a core hole, in VASP, from a semilocal warm-up, 6 runs (216 atoms): 1,416 to 2,490 s each on 16 vCPUs (AMD EPYC, Intel Xeon).", "PBEsol single points without a core hole and with each, in VASP, from a semilocal warm-up, 4 runs (216 atoms): 415 to 1,931 s each on 16 vCPUs (AMD EPYC).", "PBEsol single point without a core hole, in VASP, from a semilocal warm-up (216 atoms): 205 s on 16 vCPUs (AMD EPYC)."]}